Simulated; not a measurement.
{"formula": "Pd4BiSe", "space_group": "Imma", "property": "optical response and colour of a metal", "method": {"name": "r²SCAN", "program": "dft", "known_error": "In our tests on 21 metals, its reflectance near 633 nm missed the measured one by 4 percentage points in the median, but by 19 to 28 in copper, TiN and AuAl₂, and in an earlier test by 38 in VN."}, "notes": ["The spectrum is that of independent particles, without local fields or spin–orbit coupling. The free electrons' damping isn't calculated, but taken as 0.1 eV. The transitions between bands are smeared by 0.1 eV, and their lifetimes, which would smooth peaks and dips, are left out.", "A reflectance is a flat surface's at normal incidence, and the colour is that of its mirror reflection in daylight. They and ε are means over polarisations. The film is free-standing and has that mean ε, and the sunlight is AM1.5G. The sphere is far smaller than the wavelength, and a value for a range is a mean over photon energy.", "The lowest plasmon is taken as the first energy at which ε₁ rises through zero with an ε₂ under 2, or under 5 if that zero is sharp. The strongest peak of energy loss can lie far higher. Over 8 eV ε₁ often grazes zero, so the plasmon can be many eV wide, and another zero could have counted. Its energy hasn't been tested against measurement."], "structure": {"cell": {"a": 4.612, "b": 16.048, "c": 5.79}, "sites": [["Pd", "8h", 0, 0.0795, 0.3913], ["Pd", "8h", 0, 0.1552, 0.8938], ["Bi", "4e", 0, 0.25, 0.4809], ["Se", "4a", 0, 0, 0]], "relaxed_in": "r²SCAN", "starting_structure": "a calculated one from the Alexandria database"}, "values": {"unscreened_plasma_energy_of_free_electrons_eV": 3.68, "least_unscreened_plasma_energy_over_polarisations_eV": 2.91, "polarisation_of_plasmon_and_onset": "along b", "lowest_plasmon_eV": 15.31, "interband_onset_eV": null, "reflectance_percent": {"450 nm": 50, "550 nm": 52, "633 nm": 57, "650 nm": 58}, "permittivity_at_633_nm": {"ε1": -3.6, "ε2": 19}, "interband_ε2": {"0.5 eV": 69, "0.75 eV": 56, "1 eV": 36, "1.25 eV": 26, "1.5 eV": 24, "2 eV": 18, "3 eV": 13, "5 eV": 6.8}, "plasmonic_quality_−ε1/ε2_at_633_nm": 0.19, "colour_CIELAB": {"L*": 78, "a*": 3, "b*": 3, "C*": 4}, "sunlight_absorbed_by_an_opaque_piece_percent": 41, "daylight_through_a_10_nm_film_percent": 27, "width_of_hyperbolic_range_eV": 0.0, "absorption_of_a_small_sphere_in_water_um2_per_um3": {"400 to 700 nm": 17, "700 to 1350 nm": 5.4}, "mean_interband_ε2_from_800_to_2500_nm": 40}, "ground_state": {"method": "r²SCAN", "program": "dft", "energy_above_hull_meV_per_atom": 75, "magnetic_order": "none"}, "notes_on_the_results": {"notes": ["The free electrons' plasma energy is 3.68 eV (3.8 along a, 4.2 along b and 2.9 along c). The plasmon is given for light polarised along b, where the crystal conducts best. That polarisation's ε₁ first rises through zero at 1.80 eV, but with an ε₂ of 21 that is too damped to count as a plasmon. The lowest zero that is sharp, or has little loss, is the plasmon at 15.31 eV.", "For light polarised along b, the ε₂ of the transitions between bands is already over 1 at 0.3 eV, the lowest energy that is looked at, so no onset is given. A clear window, in which it stays under 1 just above the plasmon, is looked for only where the plasmon lies under 5 eV.", "At 633 nm, depending on the polarisation, it reflects 63% along a, 55% along b and 54% along c, a contrast of 9 points.", "The absorption of a small sphere of it in water has no strong, clear peak between 0.5 and 5 eV, but rises to 70 μm² per μm³ by 5 eV. The sphere's plasmon needs ε₁ near −3.5 and a small ε₂.", "From 3.00 eV to 3.88 eV, ε₁ is negative for one polarisation and positive for another, and that is the widest of several such stretches. But to count as hyperbolic it has to be larger in size than ε₂ in both, and no such range is 0.05 eV wide. Within that stretch it comes nearest at 3.64 eV, where ε is −2.9 + 8.9i along a, 0.51 + 13i along b and 1.4 + 10i along c."]}, "run_times": {"this_property": ["r²SCAN single point with independent-particle optics (12 atoms, 288 k-points, 144-point k-mesh for the optics, 208 bands, k·p interpolation between the k-points): 5.1 min on 4 vCPUs (Intel Xeon)."]}}